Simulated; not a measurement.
{"formula": "LiGe2MoO6", "space_group": "C2/c", "property": "band gap", "method": {"name": "HSE06, without phonons or spin–orbit coupling", "program": "dft", "known_error": "In our one test on a magnet of a 4d or 5d metal HSE06's gap was about 2 eV wider than the measured one, and in 44 magnetic insulators of 3d metals it missed by 0.7 eV on average."}, "notes": ["Excitations within a partly filled d shell can absorb light far below this gap.", "An atomic sphere holds only a third to three quarters of a 4d or 5d ion's spin.", "Coordinates of k are in the reciprocal axes of the conventional cell.", "The remaining notes are on the crystal's structure and ground state.", "The gap in r²SCAN+U may be too narrow, but a U on Mo or W can also open a gap in a crystal that is really a metal.", "r²SCAN+U can choose the wrong magnetic order, or give one to a crystal that really has none."], "caution": "Some of these results are doubtful; see the notes after them.", "values": {"band_gap_eV": 2.81, "gap_type": "indirect, but nearly direct", "valence_top_at": "zone-boundary point k = (0, 0, 0.5)", "conduction_bottom_at": "Γ", "least_direct_gap_eV": 2.83, "least_direct_gap_at": "Γ", "sizes_of_the_largest_moments_within_atomic_spheres_μB": {"Mo": 1.66}}, "structure": {"cell": {"a": 9.918, "b": 9.057, "c": 5.295, "beta": 103.58}, "sites": [["Li", "4e", 0, 0.2662, 0.25], ["Ge", "8f", 0.1968, 0.4076, 0.7687], ["Mo", "4e", 0, 0.9077, 0.25], ["O", "8f", 0.1196, 0.0893, 0.1423], ["O", "8f", 0.1191, 0.2512, 0.619], ["O", "8f", 0.1427, 0.4393, 1.0604]], "relaxed_in": "r²SCAN+U (U = 2.7 eV on Mo)", "starting_structure": "a calculated one from the Alexandria database"}, "ground_state": {"method": "r²SCAN+U", "program": "dft", "energy_above_hull_meV_per_atom": 0, "band_gap_eV": 2.68, "magnetic_order": "antiferromagnetic"}, "notes_on_the_results": {"notes": ["HSE06 can hold up moments and open a false gap in a compound of a 4d or 5d metal that is really a metal, as many ruthenates and molybdates are.", "The remaining notes are on the crystal's structure and ground state.", "A U works against bonds between atoms of Mo or W, and favours moments in their place. In this crystal, atoms of Mo or W have moments, and their polyhedra share edges or faces. Not all such neighbours really bond. But if these do, their moments, their couplings and the gap may be false, and a form with shorter bonds may be more stable. An oxide may also seem much more stable than it is: of 36 with such moments, the U lowered the energy above the hull in 28, and by over 100 meV per atom in 11."]}, "run_times": {"this_property": ["HSE06 single point with band energies (20 atoms, 36 k-points, bands at 4 k-points, spin-polarised): 66 s on 16 vCPUs (Intel Xeon).", "PBEsol+U single point (20 atoms, 12 k-points, spin-polarised): 11 s on 4 vCPUs (Intel Xeon).", "HSE06 single point (20 atoms, 36 k-points, spin-polarised): 54 s on 16 vCPUs (Intel Xeon).", "Together these used 33 vCPU-minutes."]}}